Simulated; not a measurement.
{"material": "A free film of polar orthorhombic (Pca2₁) ZrO2 with (101) faces, 6 layers of cations thick, at its crystal's own lattice, with 3 × (H2O taken up) on each face of the cell, with 1 × (H⁺ taken off on the polarisation's positive face and H⁺ added on its negative one) in the cell", "series": ["A free film of polar orthorhombic (Pca2₁) ZrO2 with (101) faces, at its crystal's own lattice, with 3 × (H2O taken up) on each face of the cell, with 1 × (H⁺ taken off on the polarisation's positive face and H⁺ added on its negative one) in the cell. What changes is the thickness.", "A free film of a compound in the phase polar orthorhombic (Pca2₁) with (101) faces, 6 layers of cations thick, at its crystal's own lattice, with 3 × (H2O taken up) on each face of the cell, with 1 × (H⁺ taken off on the polarisation's positive face and H⁺ added on its negative one) in the cell. What changes is the compound."], "method": "Plane-wave PAW DFT in VASP 6.6.1, with static nuclei and a 600 eV cutoff, on a neutral periodic film of Zr12O30H12 with 14 Å of vacuum and a dipole correction. It was cut from the crystal's r²SCAN+rVV10 structure (indexed on a cell of 5.273, 5.062 and 5.085 Å at 90.0°, 90.0° and 90.0°), with a face of 5.062 × 7.325 Å at 90.0°. Energies are on a 2×1 k-mesh that is shifted off Γ. Levels are on a 2×2 one with Γ, which can miss a band's edge, and so are HSE06's energies, as differences from r²SCAN+rVV10's. One-shot HSE06 is HSE06's energy and levels on r²SCAN+rVV10's orbitals, without self-consistency. There is no vibrational energy, substrate or electrode. The learned potential PET-MAD, with an electrostatic term of ours, relaxed 1318 arrangements of a face on 1 cut of the crystal, with the inside held, and then 48 whole films. It also relaxed 6 starts made from the forms that like films take at another thickness or strain, in a smaller cell or in a like compound. This film comes from such a start. With steps from PET-MAD, r²SCAN+rVV10 relaxed 7 structures, and this is the lowest that keeps the phase. The others ended +0.01, +0.02, +0.03, +0.04, +0.07 and +0.16 eV from it. No larger cell was searched, and no other phase unless this film or a like one fell into it. Every atom was free, with no symmetry. The other functionals' values are single points on that structure and on its crystal's. By our own marks, a film keeps its phase if at most a twentieth of its middle layers' bonds break, as few are new, and as vectors they lie within 0.35 Å of the crystal's on average. A bond that moves by over 1.2 Å counts as broken.", "known_errors": ["We have no measured energy for this sort of ending.", "The crystals' ionisation energies in HSE06, one-shot or self-consistent, against 9 from photoemission on oxides and GaN: 7% off on average (our mark is 10%), and 3 are too large in size; the changes between them are 71% off (mark 50%), and 24 of 27 go the right way. This missed our marks.", "A search with twice the effort, from another seed, found a lower form, by over 0.02 J/m², in 3 of 34 films with an ending or moved ions that keep their phase. The largest gain was 0.09 J/m², or 8% of their mean surface energy.", "The records give the forms so found, but a film with no such start may have missed as much.", "With hydrogen on the faces, the levels depend on which of several nearly tied arrangements is lowest. In 33 of our first 94 watered films with several forms, those within 0.1 eV of each other differed by over 0.5 eV in the vacuum's step, and by up to 1.9 eV, or 30% of an ionisation energy.", "In PBEsol, Quantum ESPRESSO's energies for each area differ from VASP's by 1.1% on average, in 82 of our bare films.", "On average over the 319 of our bare ZrO2 films that had both, one-shot HSE06 differs from self-consistent HSE06 by 0.2% in the energy for each area, +0.05 eV (+0.6%) in the ionisation energy and +0.12 eV (+2.4%) in the gap."], "doubts": ["Some of these results are doubtful; see the notes after them."], "thickness_at_the_crystal's_density_nm": 1.1, "r²SCAN+rVV10_phase": "Of the 53 bonds that its middle has as cut, it has broken 0, and it has made 0 new. As vectors they lie 0.09 Å from the crystal's. The coordination there is 6.8. So it keeps its phase.", "energies": {"about": "The film's energy over that of its crystal and the gases, for the area of its two faces, so it's their mean. The cell takes up 6 H2O, as free molecules at 0 K.", "surface_energy_J_per_m2": {"r²SCAN+rVV10": -0.107, "r²SCAN": -0.152, "PBEsol": -0.188, "LDA": -0.441, "one-shot HSE06": -0.032, "HSE06": -0.038}, "the_compound's_usual_phase": "monoclinic (P2₁/c)", "the_film's_energy_over_that_phase's_crystal_and_the_gases_meV_per_cation": {"r²SCAN+rVV10": -6.5, "r²SCAN": -8.7, "PBEsol": -20.4, "LDA": -130.0, "one-shot HSE06": 49.9, "HSE06": 48.0}, "its_own_crystal's_part_of_that_meV_per_cation": {"r²SCAN+rVV10": 34.8, "r²SCAN": 50.0, "PBEsol": 52.3, "LDA": 40.1, "one-shot HSE06": 62.4, "HSE06": 62.7}, "coverage": "8.09 × (H2O taken up) per nm²", "energy_of_the_change_from_the_bare_film_eV": {"for": "the whole cell", "r²SCAN+rVV10": -10.001, "r²SCAN": -9.109, "PBEsol": -8.741, "LDA": -10.933, "one-shot HSE06": -7.978, "HSE06": -7.99, "methods_agree_on_the_sign": "yes"}}, "r²SCAN+rVV10_stress": {"about": "The film's stress beyond its crystal's, as the mean of its two faces. It's positive where a face would shrink, and x is along the cell's first axis.", "surface_stress_N_per_m": {"xx": 0.71, "yy": 1.0, "xy": -0.69}}, "r²SCAN+rVV10_polarisation": {"the_crystal's_bound_charge_by_formal_charges": "0.91 e on each face of the cell (39 μC/cm²), positive on the bottom", "opposite_charge_of_the_moved_ions_e": 1, "cations'_mean_shift_against_the_anions_along_x_y_and_the_normal_A": {"in_the_crystal": [0.0, -0.201, -0.208], "in_the_film's_middle": [0.004, -0.219, -0.222]}, "about_that_shift": "The film's is the crystal's, plus the mean change in each middle cation's offset from the centre of the 8 anions that are its nearest in the unstrained crystal.", "that_shift_in_the_middle_along_the_crystal's_as_percent_of_it": 108}, "levels_eV": {"the_top's_vacuum_over_the_bottom's": {"r²SCAN+rVV10": 0.33, "r²SCAN": 0.33, "PBEsol": 0.34, "LDA": 0.37, "HSE06": 0.27}, "about_the_edges": "Against the vacuum beside each face. The film's own edges are its last filled and first empty levels, wherever in the film they lie. The crystal's edges are those of the bulk, placed by the mean potential at the middle layers' cations, so they leave out surface states and confinement.", "the_film's_own_edges": {"r²SCAN+rVV10": {"top": {"ionisation_energy": 5.88, "electron_affinity": 1.4}, "bottom": {"ionisation_energy": 5.55, "electron_affinity": 1.07}, "gap": 4.48}, "one-shot HSE06": {"top": {"ionisation_energy": 6.62, "electron_affinity": 1.21}, "bottom": {"ionisation_energy": 6.3, "electron_affinity": 0.88}, "gap": 5.41}, "HSE06": {"top": {"ionisation_energy": 6.53, "electron_affinity": 1.22}, "bottom": {"ionisation_energy": 6.26, "electron_affinity": 0.95}, "gap": 5.31}}, "the_crystal's_edges": {"r²SCAN+rVV10": {"top": {"ionisation_energy": 5.78, "electron_affinity": 1.39}, "bottom": {"ionisation_energy": 5.45, "electron_affinity": 1.07}, "gap": 4.38}, "one-shot HSE06": {"top": {"ionisation_energy": 6.52, "electron_affinity": 0.92}, "bottom": {"ionisation_energy": 6.19, "electron_affinity": 0.59}, "gap": 5.6}, "HSE06": {"top": {"ionisation_energy": 6.45, "electron_affinity": 0.95}, "bottom": {"ionisation_energy": 6.17, "electron_affinity": 0.67}, "gap": 5.5}}, "change_in_the_crystal's_ionisation_energy_from_the_bare_film_as_the_faces'_mean": {"r²SCAN+rVV10": -0.96, "one-shot HSE06": -0.95, "HSE06": -0.96, "methods_agree_on_the_sign": "yes"}}, "r²SCAN+rVV10_structure": {"about": "Coordinations are Hoppe's effective ones, with their weighted bond lengths. An anion's charge is Bader's, with its hydrogens'. A face's anions are those down to 1.2 Å under its outer layer of cations.", "space_group_within_0.05_A": "P1", "its_cut_leaves_two_like_faces": false, "the_crystal": {"coordination": 6.8, "bond_A": 2.148, "bader_charge_e": 2.68, "anions": ["4 O on 3 cations at 2.12 Å, -1.33 e", "4 O on 4 cations at 2.19 Å, -1.35 e"]}, "layers_of_cations_from_the_top": {"coordination": [6.5, 6.9, 6.8, 6.8, 7.0, 6.0], "bond_A": [2.148, 2.153, 2.151, 2.149, 2.177, 2.113], "bader_charge_e": [2.68, 2.69, 2.68, 2.68, 2.68, 2.68]}, "spacings_between_them_A": [1.795, 1.849, 1.786, 1.915, 1.652], "their_changes_from_the_crystal's_percent": [-1.9, 1.0, -2.4, 4.6, -9.7], "each_face's_anions_and_any_foreign_ones_inside": {"top": ["3 O on 3 cations at 2.13 Å, -1.32 e", "1 OH on 1 cation at 2.22 Å, -0.70 e", "2 OH on 2 cations at 2.22 Å, -0.71 e", "2 OH2 on 1 cation at 2.37 Å, -0.00 e"], "bottom": ["1 O on 2 cations at 2.01 Å, -1.28 e", "2 O on 3 cations at 2.12 Å, -1.33 e", "1 OH on 1 cation at 2.11 Å, -0.71 e", "1 OH on 2 cations at 2.29 Å, -0.71 e", "1 OH on 3 cations at 2.31 Å, -0.70 e", "1 OH2 on 1 cation at 2.29 Å, -0.01 e"]}, "cell_A": [[5.062, 0.0, 0.0], [0.0, 7.325, 0.0], [0.0, 0.0, 28.4]], "fractional_positions": {"H": "0.8830 0.8129 0.7535; 0.8344 0.2828 0.7465; 0.3948 0.6104 0.7353; 0.7847 0.0726 0.7350; 0.2622 0.7988 0.7290; 0.1155 0.4911 0.6902; 0.1101 0.0569 0.6886; 0.6688 0.8060 0.3128; 0.8311 0.2280 0.3069; 0.2484 0.8363 0.2645; 0.0854 0.0211 0.2568; 0.1223 0.5737 0.2465", "O": "0.7049 0.1979 0.7344; 0.4387 0.7383 0.7334; 0.9456 0.8702 0.7250; 0.9262 0.4911 0.6956; 0.0901 0.1321 0.6608; 0.4781 0.5097 0.6590; 0.5730 0.0015 0.6588; 0.0691 0.7506 0.6288; 0.9298 0.3700 0.5981; 0.4537 0.2542 0.5967; 0.5368 0.7637 0.5944; 0.9372 0.0083 0.5627; 0.5498 0.5082 0.5343; 0.0805 0.6342 0.5332; 0.4712 0.0233 0.5309; 0.0908 0.2705 0.5018; 0.4641 0.7676 0.4703; 0.9297 0.8956 0.4673; 0.5544 0.2799 0.4650; 0.9254 0.5332 0.4375; 0.0805 0.1748 0.4085; 0.5326 0.0248 0.4042; 0.4510 0.5409 0.4033; 0.0706 0.8098 0.3699; 0.8766 0.4842 0.3453; 0.4037 0.3000 0.3374; 0.5316 0.7965 0.3361; 0.8616 0.1237 0.3270; 0.2511 0.9767 0.2689; 0.2432 0.6317 0.2678", "Zr": "0.7289 0.7424 0.6655; 0.7168 0.2710 0.6552; 0.2791 0.9894 0.6014; 0.2742 0.5231 0.5928; 0.7403 0.2489 0.5358; 0.7407 0.7820 0.5282; 0.2745 0.5043 0.4729; 0.2744 0.0423 0.4653; 0.7370 0.7581 0.4087; 0.7290 0.3008 0.3947; 0.2573 0.0449 0.3475; 0.2430 0.5582 0.3395"}}, "notes_on_the_results": {"doubts": ["The bare film that its change counts from is only metastable, 0.08 J/m² over one that has left the phase, in r²SCAN+rVV10."]}, "run_times": ["a search of the faces with the learned potential PET-MAD, 5 runs (36 to 54 atoms): 217 to 771 s each on 16 vCPUs (Intel Xeon).", "relaxations with the learned potential PET-MAD, 6 runs (36 to 54 atoms): 27 to 80 s each on 8 vCPUs (AMD EPYC, Intel Xeon).", "a film's PBEsol single point in Quantum ESPRESSO (36 atoms): 325 s on 16 vCPUs (Intel Xeon).", "a crystal's PBEsol single point in Quantum ESPRESSO (12 atoms): 54 s on 8 vCPUs (AMD EPYC)."]}